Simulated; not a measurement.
{"formula": "Fe5Ga3Si2", "space_group": "Cmcm", "property": "magnetic moments under pressure", "method": {"name": "r²SCAN, from cells of slightly less and more volume with the shape and atoms relaxed, at 0 K", "program": "dft", "known_error": "In our tests of r²SCAN on three strongly magnetic metals, the net moment's fall with pressure was within 12% of the measured one in two of them, but three times too small in YFe₂, and in 29 crystals whose d ln m/d ln V was 1 or more, another meta-GGA found no magnetic order in half, and typically differed by a factor of two in the rest."}, "notes": ["The remaining notes are on the crystal's structure and ground state.", "r²SCAN puts the magnetic metals Cr, Fe and Co too low in energy beside many of their compounds, so one that has been made can seem unstable, most of all where that element is among its competing phases.", "r²SCAN can give a metal moments that are too large, or that the real one lacks, and can choose the wrong order."], "caution": "Some of these results are doubtful; see the notes after them.", "values": {"log_moment_slope_with_log_volume": 0.99, "hydrostatic_bulk_modulus_GPa": 130}, "structure": {"cell": {"a": 3.947, "b": 11.733, "c": 11.377}, "sites": [["Fe", "4c", 0, 0.3409, 0.25], ["Fe", "8f", 0, 0.1536, 0.1419], ["Fe", "8f", 0, 0.4695, 0.6425], ["Ga", "4a", 0, 0, 0], ["Ga", "8f", 0, 0.3299, 0.0232], ["Si", "4c", 0, 0.7215, 0.25], ["Si", "4c", 0, 0.9591, 0.25]], "relaxed_in": "r²SCAN", "starting_structure": "a guess, made by putting other elements into a known structure and scaling its cell"}, "ground_state": {"method": "r²SCAN", "program": "dft", "energy_above_hull_meV_per_atom": 54, "magnetic_order": "antiferromagnetic"}, "notes_on_the_results": {"notes": ["With 2% less and more volume (steps of 0.02 in ln V), and the shape and atoms relaxed, in the same magnetic order, the pressure changes by +2.72 and −2.48 GPa, which is a bulk modulus of 130 GPa. Each 1% of volume changes a by 0.31%, b by 0.29% and c by 0.40%.", "The integral of the spin density's size, which is 1.31 μB per atom, changes by −2.04% when squeezed and by +1.93% when stretched, so d ln m/d ln V is 0.99.", "Its elastic constants didn't settle whether the structure is mechanically stable, and these results are for it with its symmetry kept."]}, "run_times": {"this_property": ["r²SCAN relaxation in a fixed cell, 6 runs (20 atoms, 324 k-points, spin-polarised): from 2.5 min (4 steps) to 3.4 min (2 steps) on 16 vCPUs (Intel Xeon), summing to 17 min."]}}